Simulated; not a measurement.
{"formula": "Cu3Al", "space_group": "Pm-3m", "property": "dilute substitutional solute", "of": {"solute": "Ru"}, "method": {"name": "r²SCAN supercell, relaxed in a fixed cell and corrected for its strain", "program": "dft", "known_error": "In pure non-magnetic metals, plain r²SCAN missed 22 measured heats of solution by 0.13 eV on average and up to 0.5, 32 changes of volume by 0.6 Å³ and up to 3.8, with transition metals' the worst, and 18 bindings with a vacancy by 0.07 eV and up to 0.2, and all three heats at saturation were 0.3 to 0.7 eV too high; no compound was checked."}, "notes": ["One atom of Ru took the place of one of Cu or Al in a supercell of 64 atoms that repeats every 10.3 Å, and the atoms were relaxed in the fixed cell. Each of two unlike sites was calculated.", "No site between the atoms was calculated. Each relaxation kept its starting symmetry, so a lower form with less would have been missed. Zero-point motion and the entropy of vibrations are left out."], "structure": {"cell": {"a": 3.642}, "sites": [["Cu", "3c", 0, 0.5, 0.5], ["Al", "1a", 0, 0, 0]], "relaxed_in": "r²SCAN", "starting_structure": "an ordered model of a disordered alloy, made by putting other elements into a structure from the Materials Project or the Crystallography Open Database and relaxing it with the learned potential PET-OMat"}, "values": {"replaces": "Cu", "heat_of_solution_from_its_element_eV": 0.13, "chemical_potential_of_the_replaced_atom_for_that_heat_from_its_element_eV": -0.06, "heat_of_solution_at_saturation_eV": 1.21, "change_of_volume_Å3_per_solute_atom": 2.5}, "ground_state": {"method": "r²SCAN", "program": "dft", "energy_above_hull_meV_per_atom": 11, "magnetic_order": "none"}, "notes_on_the_results": {"notes": ["Its heat of solution on Cu is 0.13 eV, counted from hcp Ru (space group P6_3/mmc). That is for the growth of the host that favours the solute most, with a chemical potential, counted from the element at 0 K, of −0.06 eV for Cu, in equilibrium with solid Cu₉Al₄ from the Materials Project. It would be 1.38 eV on Al, in the growth that favours each. At saturation the heat on Cu is 1.21 eV, with chemical potentials, counted from the elements at 0 K, of −1.08 eV for Ru and −0.06 eV for Cu, in equilibrium with solid Cu₁₀Al₃ (structure by analogy) and solid RuAl₂ from the Materials Project. That heat depends on how stable solid Cu₁₀Al₃ really is, for which only a predicted structure was used. The higher that is, the less dissolves.", "Relaxing moves the nearest atoms: 8 Cu by 0.06 Å outwards on average; 4 Al by 0.04 Å inwards on average. By the cell's stress and the host's bulk modulus, each atom of Ru would swell the crystal by 2.5 Å³, or 21% of a mean atom's volume. The Ru has next to no moment.", "The remaining notes are on the crystal's structure and ground state.", "The crystal lies 11 meV per atom above another structure of this formula, one from the Materials Project in space group Pmmn."]}, "run_times": {"this_property": ["Choice of a supercell: 3 s on 16 vCPUs (AMD EPYC).", "r²SCAN single point, 3 runs (4 atoms, 3,456 k-points): 7 to 11 s each on 4 vCPUs (AMD EPYC), summing to 27 s.", "r²SCAN single point, 5 runs (64 atoms): from 34 s (3×3×3 k-mesh, spin-polarised) to 2.8 min (6×6×6 k-mesh, spin-polarised) on 16 vCPUs (AMD EPYC), summing to 9.2 min.", "r²SCAN relaxation in a fixed cell, 5 runs (64 atoms, 3×3×3 k-mesh): from 20 s (4 steps) to 44 s (spin-polarised, 2 steps) on 16 vCPUs (AMD EPYC), summing to 2.6 min.", "Together these used 3.2 vCPU-hours.", "Its runs, timed or not, include those on the perfect crystal, but not any shared ones behind its elements' energies and its competing phases."]}}